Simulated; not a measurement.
{"formula": "AmBr2F", "space_group": "Cm", "property": "electric field gradients and quadrupole couplings", "method": {"name": "r²SCAN+rVV10", "program": "dft", "known_error": "In our tests on 74 crystals, none a known magnet or with a U, 83 quadrupole couplings lay typically 10% from the measured ones, but small ones can be far off, and in four salts with nearly degenerate d orbitals Fe's Mössbauer splittings were mostly 1.6 to 3 times too large."}, "notes": ["The gradients are for atoms at rest. Vzz is the tensor's principal value of largest size. A coupling is the size of eQVzz/h, for the isotope's tabulated quadrupole moment Q (Stone, IAEA, INDC(NDS)-0833, 2021). A site's number counts its element's sites in the structure's order.", "Spin–orbit coupling is left out, which can move the gradients at and beside Am. In our tests it moved some heavy elements' by next to nothing, and Bi's in Bi₂Se₃ by over half.", "The gradients are those of the magnetic state, whose order, uneven filling of the orbitals or slight distortion can give a site a gradient or an asymmetry that the structure's symmetry forbids. Where it makes a site's atoms differ, the largest is given. An NQR line leaves out the hyperfine field of that order, which would split it.", "The remaining notes are on the crystal's structure and ground state.", "Nearly all the compounds of Am from which the hull is built are copies of like elements' compounds, so a missing competing phase is likelier than usual.", "A partly filled 5f shell has several states in r²SCAN, and a calculation can end in one that is up to 0.1 eV per atom above the lowest, with another gap and another ranking of the magnetic orders. In our tests against measurement, r²SCAN bound trivalent americium too weakly, by about 0.8 eV for each Am atom, and tetravalent by 0.4. So it can make americium divalent where it really isn't.", "The ground state's moments on americium are the spins alone, without the orbital moments that spin–orbit coupling brings. In trivalent americium, the usual kind, the orbital moment cancels the spin, so americium may really have no moment.", "r²SCAN puts the filled 5f levels of americium too high and the empty ones too low, so the real gap may be much wider than r²SCAN's, as it was by 1.5 to 2 eV in our tests of three dioxides.", "With spin–orbit coupling a gap in r²SCAN+rVV10 is usually too narrow, so it needn't be nearer the real one than the gap without.", "r²SCAN+rVV10 can choose the wrong magnetic order, or give one to a crystal that really has none."], "values": {"sites": {"Am": {"Vzz_1e21_V_per_m2": null}, "Br1": {"Vzz_1e21_V_per_m2": 3.49, "asymmetry": 0.44, "Vzz_axis": "at 49° to its shortest bond (to F)", "isotope": "79Br", "quadrupole_coupling_size_MHz": 26.1, "highest_NQR_line_MHz": 13.4}, "Br2": {"Vzz_1e21_V_per_m2": 3.52, "asymmetry": 0.44, "Vzz_axis": "at 47° to its shortest bond (to Am)", "isotope": "79Br", "quadrupole_coupling_size_MHz": 26.3, "highest_NQR_line_MHz": 13.6}, "F": {"Vzz_1e21_V_per_m2": -6.76, "asymmetry": 0.19}}}, "structure": {"cell": {"a": 7.143, "b": 4.074, "c": 7.334, "beta": 108.74}, "sites": [["Am", "2a", 0, 0, 0], ["Br", "2a", 0.2398, 0, 0.7216], ["Br", "2a", 0.4235, 0, 0.2785], ["F", "2a", 0.6642, 0, 0.9999]], "relaxed_in": "r²SCAN+rVV10", "starting_structure": "a guess, made by putting other elements into another crystal's structure, with its cell estimated from like compounds, by learned potentials and a fit to DFT's volumes"}, "ground_state": {"method": "r²SCAN+rVV10", "program": "dft", "energy_above_hull_meV_per_atom": 0, "magnetic_order": "antiferromagnetic"}, "notes_on_the_results": {"notes": ["In 10²¹ V/m², Vzz comes out as −9.07 (asymmetry 0.62) at Am. That isn't given as a value, since the f shell may be partly filled, and this calculation can't be relied on for which of its orbitals are filled.", "By Löwdin's projections, Br1's p orbital along the axis of Vzz holds 1.75 electrons, and the two across it 1.77 each on average; Br2's p orbital along the axis of Vzz holds 1.75 electrons, and the two across it 1.77 each on average. These counts move charge from anions to cations, so they compare only between sites with like neighbours, and to about 0.03 electron. In our tests an imbalance of under 0.2 electron followed the gradient poorly.", "The remaining notes are on the crystal's structure and ground state.", "The crystal's structure is within 0.1 Å of space group R3m."]}, "run_times": {"this_property": ["r²SCAN+rVV10 single point with electric field gradients (16 atoms, 120 k-points, spin-polarised): 82 s on 16 vCPUs (Intel Xeon).", "r²SCAN+rVV10 single point (16 atoms, 120 k-points, spin-polarised): 1.7 min on 16 vCPUs (Intel Xeon).", "Together these used 49 vCPU-minutes."]}}